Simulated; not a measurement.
{"formula": "Ba(OH)I", "space_group": "Pnma", "property": "point defect", "of": {"defect": "H vacancy"}, "method": {"name": "r²SCAN+rVV10 supercell at one k-point, searched from several starting structures in PBEsol, corrected for its size, and set against HSE06's band edges", "program": "VASP 6.6.1, with our DFT code for the band edges and the permittivity, and pydefect 0.10.1 for the correction"}, "notes": ["Charges from +3 to −1 were calculated, in a supercell of 64 atoms whose images lie 12.0 Å apart. There, at one mean-value k-point, away from Γ, VASP relaxed nine defect structures with PBEsol, and then, with r²SCAN+rVV10, the best at each charge that the defect held. A relaxation stops, often at its first step in the second functional, once it is predicted to gain under 4 meV more in the first or 8 meV in the second, and that gain is counted. One that runs out of steps may have up to 50 meV left. The size correction (after Kumagai and Oba) uses a static permittivity of 7.2 to 9.9 by axis.", "The remaining notes are on the crystal's structure and ground state.", "The gap in r²SCAN+rVV10 is typically 20 to 30% too narrow, by our tests.", "With spin–orbit coupling a gap in r²SCAN+rVV10 is usually too narrow, so it needn't be nearer the real one than the gap without."], "caution": "Some of these results are doubtful; see the notes after them.", "structure": {"cell": {"a": 7.981, "b": 4.481, "c": 11.002}, "sites": [["Ba", "4c", 0.1884, 0.25, 0.0813], ["O", "4c", 0.3676, 0.25, 0.4646], ["H", "4c", 0.285, 0.25, 0.4005], ["I", "4c", 0.4695, 0.25, 0.8195]], "relaxed_in": "r²SCAN+rVV10", "starting_structure": "a calculated one from the Materials Project"}, "values": {"stable_charges": null, "transition_levels": null, "formation_energy_with_fermi_level_at_valence_band_top_eV": null, "formation_energy_with_fermi_level_in_mid_gap_eV": null}, "ground_state": {"method": "r²SCAN+rVV10", "program": "our DFT code", "energy_above_hull_meV_per_atom": 0, "magnetic_order": "none"}, "notes_on_the_results": {"notes": ["The band edges are HSE06's, by our DFT code, 5.3 eV apart. Aligned by the mean electrostatic potential, HSE06's valence-band top lies 0.43 eV below r²SCAN+rVV10's, and its conduction-band bottom 0.15 eV above r²SCAN+rVV10's, whose gap is 4.70 eV with the supercell's settings. These values leave out spin–orbit coupling, which narrows the ground state's gap by 0.28 eV. Unless it is said below, a deep level stays put while those edges move, so its depth changes by that edge's shift.", "The defect's levels aren't settled, since at a charge of +2 a run didn't finish or didn't settle.", "The study goes on without counting those runs of the defect, so none of the numbers below is settled. That leaves no calculated state at a charge of +2, though one there may be stable. It may lie far lower, so any formation energy below may be far too high, and any charge beyond those that were calculated is a guess. As the Fermi level rises through the gap, the defect's charge goes from 0 to −1. (0/−1) lies 1.74 eV above the valence-band top and 3.53 eV below the conduction-band bottom. A missing state could only deepen the acceptor level.", "At a charge of −1, its nearest O (at first 0.97 Å away) moves about 0.15 Å outwards. At a charge of 0, with one unpaired electron and 91% of the atoms' spin on one O, its nearest O (at first 0.97 Å away) moves about 0.15 Å outwards.", "Formation energy, not settled: 0.51 eV with the Fermi level in mid-gap (1.40 eV at the valence-band top and −2.13 eV at the conduction-band bottom), under the conditions of growth that favour the defect most, with a chemical potential, counted from the element at 0 K, of −1.45 eV for H, in equilibrium with I₂ gas at 1000 K and 1 bar, solid Ba₅I₂O₁₂ from the Materials Project and solid Ba₂OI₂ from the Materials Project. Under the conditions that favour it least, it costs 0.74 eV more. Where the energy is below zero, the defect would form until it had moved the Fermi level.", "At a charge of 0 the defect can capture an electron from the conduction-band bottom, which frees 3.53 eV. Its luminescence isn't settled, since its levels aren't, so these numbers are only for information. The atoms then move, by 4.8 amu^½ Å in mass-weighted distance, and give 1.05 eV to phonons, so the emission peaks at 2.48 eV. Of that relaxation, 0.28 eV is the correction for the cell's size, mostly for the ions' polarisation beyond it. The motion and its forces are only those within the cell. By the forces that set off that motion, the phonons' mean energy is 22 meV, and so the Huang–Rhys factor is 48. That makes the band 0.35 eV wide at half its height in the cold, and 0.56 eV at 300 K. The two states' parabolas cross 1.5 eV up, which is the classical barrier to capture without light. Any error in HSE06's gap passes into these energies.", "At a charge of +2 at least one starting structure didn't settle, or rearranged the whole cell, and is left out."], "on_the_method": {"known_error": "This sort of defect wasn't checked systematically, but donors' levels deeper than 0.1 eV were 0.4 eV from measured ones on average, and anion vacancies' 0.6 eV; formation energies were 0.5 eV off for Schottky and Frenkel pairs, nearly all in halides, and a like calculation of neutral oxygen vacancies was 0.8 eV off."}}, "run_times": {"this_property": ["Our DFT code, r²SCAN single point, 2 runs (16 atoms): 10 s (30 k-points) and 23 s (108 k-points) on 4 vCPUs (AMD EPYC).", "Our DFT code, r²SCAN single point with band energies (16 atoms, 30 k-points, bands at 66 k-points): 23 s on 16 vCPUs (Intel Xeon).", "Our DFT code, r²SCAN single point with band energies, 2 runs (16 atoms, 30 k-points): 13 s (bands at 6 k-points) and 14 s (bands at 9 k-points) on 4 vCPUs (AMD EPYC).", "Our DFT code, HSE06 single point with band energies (16 atoms, 20 k-points, bands at 2 k-points): 66 s on 16 vCPUs (AMD EPYC).", "Our DFT code, r²SCAN single point with band energies (16 atoms, 72 k-points, bands at 4 k-points): 18 s on 4 vCPUs (Intel Xeon).", "Our DFT code, r²SCAN DFPT Γ-point phonons, permittivity and Born charges with their ground state (16 atoms, 30 k-points, further k-points of its own for the field's response): 44 s on 16 vCPUs (AMD EPYC).", "pydefect, finite-size charge corrections, 10 runs: 2 to 3 s each on 4 vCPUs (AMD EPYC), summing to 25 s.", "Its runs, timed or not, include those on the perfect crystal, and any on an element, but not those behind its hull of competing phases."]}}